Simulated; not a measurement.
{"formula": "B4C", "space_group": "R-3m", "property": "the electronic and static permittivities, Born charges and optical vibrations at Γ", "method": {"name": "the dielectric response, starting from the crystal as relaxed in BLYP", "program": "our DFT code", "run_in": "BLYP", "as_run": ["Our DFT code calculated the response to a field and the vibrations at Γ by perturbation theory in BLYP, for the relaxed crystal."], "by_quantity": ["birefringence: BLYP, of the electrons alone, at long wavelengths; in size", "refractive index: BLYP, of the electrons alone, at long wavelengths"], "in_general": "Perturbation theory gives the electronic permittivity and, except in most magnets, the Born charges. Where it can't take the ground state's functional, another stands in. Harmonic vibrations give the ions' part. Against measurements, r²SCAN's electronic permittivity was typically 5% off (HSE06's 2%), at worst 31% high or 66% low, and the top frequency 3%. Across 120 crystals, r²SCAN's static permittivity was typically 4% off below 20, and 21% above. Our DFT code gives the electrons' response and force constants. A repeat uses VASP. Our own scripts take slopes where runs give only forces or Berry phases, impose symmetry and sum rules, find the modes, and apply Gonze and Lee's formulas.", "caveats": ["This is the ideal B₁₂(CCC) structure that was first published. Real boron carbide has mostly B₁₁C icosahedra and C–B–C chains, and a model of that is calculated apart."]}, "notes": ["Our DFT code calculated the response to a field and the vibrations at Γ by perturbation theory in BLYP, for the relaxed crystal."], "values": {"electronic_permittivity": 7.95, "static_permittivity": 8.9, "refractive_index": 2.819, "birefringence": 0.301, "lowest_optical_vibration_at_Γ_in_cm⁻¹": 440, "highest_vibration_at_Γ_without_the_longitudinal_shift_in_cm⁻¹": 1678, "highest_vibration_at_Γ_with_the_longitudinal_shift_in_cm⁻¹": 1736}, "structure": {"cell": {"a": 5.676, "c": 12.169}, "sites": [["B", "18h", 0.1081, 0.8919, 0.3862], ["B", "18h", 0.1666, 0.8334, 0.1405], ["C", "3a", 0, 0, 0], ["C", "6c", 0, 0, 0.1093]], "relaxed_in": "BLYP", "starting_structure": "a calculated one from the Materials Project"}, "notes_on_the_results": {"notes": ["Electronic permittivity ε∞, with the ions held: 7.37 in the plane of a and b and 9.10 along c, with a mean of 7.95. Well below the gap and above the vibrations, the mean gives a refractive index of 2.819, and the birefringence is 0.301, with the higher index for a field along c.", "Born charges in e, as means over directions: B1 −0.06 (principal values −0.26, −0.20 and +0.28), B2 +0.29 (principal values −0.36, −0.08 and +1.31), C1 +2.89 (principal values +1.16, +1.16 and +6.35), C2 −2.13 (principal values −2.86, −1.77 and −1.77).", "Static permittivity, with the ions free and the cell held: 8.00 in the plane of a and b and 10.8 along c, with a mean of 8.94. Of the 0.99 that the ions add to the mean, 0.28 comes from the vibration at 806 cm⁻¹ (kinetic energy 95% B), 0.21 from that at 1678 cm⁻¹ (97% C) and 0.17 from that at 938 cm⁻¹ (92% B). The lowest vibration that adds 0.1 or more is at 774 cm⁻¹ (63% B and 37% C), and adds 0.16. The polar vibrations' mean frequency, weighted by what each adds and taken over inverse squares, is 805 cm⁻¹.", "Optical vibrations at Γ, without the longitudinal shift, run from 440 to 1678 cm⁻¹, and number 42. The lowest one's kinetic energy is 71% C and 29% B, and the highest one's 97% C. With the field that a long polar wave brings, the highest frequency in any direction is 1736 cm⁻¹."]}, "run_times": {"this_calculation": ["Our DFT code, BLYP DFPT Γ-point phonons, permittivity and Born charges with their ground state (15 atoms, 5×5×5 k-mesh, 6×6×6 k-mesh for the field's response in a reduced basis): 29 s on 16 vCPUs (Intel Xeon)."]}}